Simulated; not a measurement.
{"formula": "CdMoTeO6", "space_group": "P-42_1m", "property": "the band gap in the modified Becke–Johnson potential, a semilocal stand-in for a hybrid", "method": {"name": "the mBJ potential, starting from the crystal as relaxed in r²SCAN+rVV10", "program": "VASP 6.6.1", "run_in": "mBJ", "in_general": "Tran and Blaha's potential (2009) is made for gaps. It is self-consistent on the ground state's structure and magnetic order, without spin–orbit coupling. In our tests against measured gaps, it erred by 0.2 eV without bias for 29 common s–p semiconductors, where r²SCAN was 0.55 too low. mBJ averaged 0.7 too low for wide-gap insulators, 0.4 for empty d shells and 1.3 for copper(I). Open d shells can be far off. VASP gives the potential and its levels, and our own scripts find the band edges.", "caveats": ["The authors of mBJ fitted its two parameters to the measured band gaps of 23 solids, and this crystal may have been among them."]}, "structure": {"cell": {"a": 5.261, "c": 8.991}, "sites": [["Cd", "2a", 0, 0, 0], ["Mo", "2c", 0, 0.5, 0.3155], ["Te", "2c", 0, 0.5, 0.7383], ["O", "4e", 0.1821, 0.6821, 0.4321], ["O", "4e", 0.2823, 0.7823, 0.7869], ["O", "4e", 0.306, 0.806, 0.1258]], "relaxed_in": "r²SCAN+rVV10", "starting_structure": "a measured one from the Crystallography Open Database"}, "values": {"band_gap_in_mBJ_in_eV": 3.63, "excess_of_the_least_direct_gap_over_the_band_gap_in_mBJ_in_eV": 0.1}, "notes_on_the_results": {"notes": ["Band gap in mBJ, by VASP, on the structure that r²SCAN+rVV10 gave: 3.63 eV, indirect, from A to R. The least direct gap is 3.73 eV, at a point near k = (0.46, 0.04, 0.5). Here k is in the reciprocal axes of the conventional cell.", "The potential's strength c, which follows from the cell's mean of |∇ρ|/ρ, is 1.42. Becke and Johnson's own potential has c = 1.", "Band gap in r²SCAN+rVV10 itself, by our DFT code in the ground state: 3.46 eV, indirect, from a point near k = (0.21, 0, 0.5) to a point near k = (0.46, 0, 0.5)."]}, "run_times": {"this_calculation": ["VASP, mBJ ground state and band-edge search (18 atoms, 36 k-points): 4.7 min on 16 vCPUs (AMD EPYC)."]}}